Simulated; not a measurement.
{"formula": "FeO", "space_group": "C2/m", "property": "the elastic constants, and the bulk, shear and Young's moduli", "method": {"name": "small strains, starting from the crystal as relaxed in r²SCAN+D4", "program": "our DFT code", "run_in": "r²SCAN+D4", "as_run": ["Our DFT code strained the relaxed crystal, in r²SCAN+D4."], "in_general": "The cell is strained slightly along each independent direction, its atoms are relaxed, and the elastic constants are read from the stresses, in the ground state's own method and magnetic order. The moduli are Hill's means for a dense polycrystal at 0 K. They say how a perfect crystal gives at first, and nothing of when it yields or breaks. Our DFT code, VASP or ABINIT gives the forces and stresses, and our own scripts fit the constants to them. Outside our DFT code they also relax the atoms, and they correct VASP's stress for its cutoff.", "caveats": ["Real wüstite lacks some of its Fe. This is ideal FeO, starting from the slightly rhombohedral cell that was measured at 10 K."]}, "notes": ["Our DFT code strained the relaxed crystal, in r²SCAN+D4."], "caution": "Some of these results are doubtful; see the notes after them.", "values": {"bulk_modulus_in_GPa": null, "shear_modulus_in_GPa": null, "Young's_modulus_in_GPa": null}, "structure": {"cell": {"a": 5.044, "b": 3.019, "c": 3.047, "beta": 121.68}, "sites": [["Fe", "2a", 0, 0, 0], ["O", "2d", 0, 0.5, 0.5]], "relaxed_in": "r²SCAN+D4", "starting_structure": "a measured one from the Crystallography Open Database"}, "notes_on_the_results": {"notes": ["Stiffness: no reliable result. By the program dftd4, D4's coefficients change steeply with the strain, as they do at a step in that term, so the stresses give no reliable elastic constants.", "A linear fit to the stresses all the same gives, in GPa, C₁₁ = 622, C₁₂ = 268, C₁₃ = 95.7, C₂₂ = 292, C₂₃ = 38.0, C₃₃ = 176, C₄₄ = 46.6, C₅₅ = −33.1, C₆₆ = 50.0, C₁₅ = 204, C₂₅ = 148, C₃₅ = 143, C₄₆ = −41.4 (atoms relaxed under strains of about 1%, x along a and y in the plane of a and b). By those the crystal would be mechanically unstable. These numbers may be far off, and don't count as results."]}, "run_times": {"this_calculation": ["Our DFT code, r²SCAN+D4 relaxation in a fixed cell for the elastic constants, 9 runs (4 atoms, 25×25×25 k-mesh, spin-polarised, 1 step): 74 s to 6.7 min each on 16 vCPUs, summing to 29 min.", "dftd4, D4 dispersion coefficients under strain (4 atoms): 1 s on 4 vCPUs (Intel Xeon).", "Together these used 7.9 vCPU-hours."]}}